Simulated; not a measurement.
{"formula": "La2Pd3AuZn4", "space_group": "P-4m2", "property": "plasma frequency and Fermi velocity", "method": {"name": "r²SCAN", "program": "The DFT code and BoltzTraP2 26.3.1", "known_error": "In our tests on 28 metals, its plasma frequencies missed the measured ones by 13% in the median and were mostly too high, most of all in the magnets Fe and FeSn, at 1.7 and 2.6 times the measured."}, "notes": ["BoltzTraP2 interpolated the bands from 115 irreducible k-points. The sums over the Fermi surface are at 300 K, without spin–orbit coupling. The plasma frequency is Drude's, unscreened. All electrons are taken to have one mean free path λ, which isn't calculated. Correlations that make electrons heavier are left out."], "values": {"plasma_frequency_eV": 4.59, "rms_fermi_velocity_1e5_m_per_s": 5.42, "resistivity_times_mean_free_path_1e-16_ohm_m2": 13.5, "lowest_plasma_frequency_eV": 3.78, "highest_plasma_frequency_eV": 4.95, "resistivity_times_mean_free_path_along_best_axis_1e-16_ohm_m2": 11.4, "resistivity_times_mean_free_path_along_worst_axis_1e-16_ohm_m2": 21.3}, "structure": {"cell": {"a": 4.362, "c": 10.347}, "sites": [["La", "2g", 0, 0.5, 0.247], ["Pd", "1a", 0, 0, 0], ["Pd", "2g", 0, 0.5, 0.6272], ["Au", "1b", 0.5, 0.5, 0], ["Zn", "1c", 0.5, 0.5, 0.5], ["Zn", "1d", 0, 0, 0.5], ["Zn", "2g", 0, 0.5, 0.8692]], "relaxed_in": "r²SCAN", "starting_structure": "a calculated one from the Alexandria database"}, "ground_state": {"method": "r²SCAN", "program": "dft", "energy_above_hull_meV_per_atom": 44, "magnetic_order": "none"}, "notes_on_the_results": {"notes": ["The plasma frequency is 4.95 eV in the ab plane and 3.78 along c, with a root mean square of 4.59. On their own k-mesh, these sums have 0.54 states per eV and atom at the Fermi level.", "The resistivity times λ is 11.4 × 10⁻¹⁶ Ω m² in the ab plane and 21.3 along c, with a harmonic mean of 13.5."]}, "run_times": {"this_property": ["r²SCAN single point with band energies (10 atoms, 256 k-points, bands at 50 k-points): 24 s on 4 vCPUs (AMD EPYC).", "r²SCAN single point with band energies, 2 runs (10 atoms, 256 k-points): 16 s (bands at 115 k-points) and 39 s (bands at 320 k-points) on 16 vCPUs (AMD EPYC).", "BoltzTraP2, band interpolation and Boltzmann transport, 2 runs (10 atoms, 10 bands): 5 s (115 irreducible k-points) and 6 s (50 irreducible k-points) on 4 vCPUs (AMD EPYC).", "Together these used 17 vCPU-minutes."]}}